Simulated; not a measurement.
{"formula": "CsPuCl6", "space_group": "P-31c", "property": "band gap", "method": {"name": "HSE06, without phonons or spin–orbit coupling", "program": "dft", "known_error": "We have no test on such magnets, and in our tests on four magnetic dioxides of actinides HSE06 missed the measured gap by 0.3 eV on average."}, "notes": ["Whether the gap is direct is judged in the zone of the magnetic cell, which is twice as large as the crystal's primitive cell and folds its bands.", "Spin–orbit coupling, which is left out, splits a partly filled f shell, and may change this gap markedly.", "The remaining notes are on the crystal's structure and ground state.", "A partly filled 5f shell has several states in r²SCAN, and a calculation can end in one that is up to 0.1 eV per atom above the lowest, with another gap and another ranking of the magnetic orders.", "r²SCAN puts the filled 5f levels of plutonium too high and the empty ones too low, so the real gap may be much wider than r²SCAN's, as it was by 1.5 to 2 eV in our tests of three dioxides.", "r²SCAN+rVV10 can choose the wrong magnetic order, or give one to a crystal that really has none."], "caution": "The crystal's structure or ground state is in some doubt; see the notes after the results.", "values": {"band_gap_eV": 2.24, "gap_type": "indirect", "least_direct_gap_eV": 2.28, "band_gap_with_spin_orbit_eV": null}, "structure": {"cell": {"a": 6.956, "c": 12.72}, "sites": [["Cs", "2c", "1/3", "2/3", 0.25], ["Pu", "2b", 0, 0, 0], ["Cl", "12i", 0.1148, 0.3352, 0.6132]], "relaxed_in": "r²SCAN+rVV10", "starting_structure": "a calculated one from the Alexandria database"}, "ground_state": {"method": "r²SCAN+rVV10", "program": "dft", "energy_above_hull_meV_per_atom": 64, "band_gap_eV": 1.22, "band_gap_with_spin_orbit_eV": 1.24, "magnetic_order": "antiferromagnetic"}, "notes_on_the_results": {"notes": ["HSE06 with spin–orbit coupling isn't set up here for magnets. The change that the coupling makes in r²SCAN+rVV10 would leave a gap of 2.27 eV, but what it does to this partly filled shell there needn't hold in HSE06.", "The remaining notes are on the crystal's structure and ground state.", "The ground state's moments on plutonium are the spins alone, without the orbital moments that spin–orbit coupling brings. The real moments on plutonium, and their order, may be quite different, or they may vanish."]}, "run_times": {"this_property": ["HSE06 single point with band energies, with its SCF unconverged, 5 runs (32 atoms, 6 k-points, bands at 7 k-points, spin-polarised): 98 s to 3.7 min each on 32 vCPUs (AMD EPYC), summing to 13 min.", "PBEsol+U single point, 3 runs (32 atoms, 4 k-points, spin-polarised): 50 s to 1.9 min each on 4 vCPUs, summing to 4.1 min.", "PBEsol+U single point (32 atoms, 4 k-points, spin-polarised): 68 s on 16 vCPUs (AMD EPYC).", "PBEsol+U search for the lowest filling of the orbitals (32 atoms, 4 k-points, spin-polarised, light settings): 6.0 min on 4 vCPUs (AMD EPYC).", "HSE06 single point, with its SCF unconverged, 2 runs (32 atoms, 6 k-points, spin-polarised): 1.9 to 3.4 min each on 32 vCPUs.", "HSE06 single point with band energies (32 atoms, 6 k-points, bands at 7 k-points, spin-polarised): 27 min on 32 vCPUs (AMD EPYC).", "Together these used 25 vCPU-hours."]}}